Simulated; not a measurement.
{"material": "amorphous Ge₂₈Ga₁₇Se₅₅", "nominal_atomic_percent": {"Ga": 17.0, "Ge": 28.0, "Se": 55.0}, "how_its_cells_were_made": "A learned potential (a NEP) cooled 6 melts of about 100 atoms (starting temperature 1200 K) at 0.7 K/ps, under 0.3 GPa, and another, PET-MAD, annealed them. VASP, in r²SCAN+rVV10 without spin, then relaxed each glass's atoms and volume at 0 K. The melts were cooled under a load, which was chosen to bring six trial glasses near their measured densities. So fast a quench leaves more disorder than a real glass has, and the composition may really crystallise or unmix.", "cell": "Number 2 of 6. One cell's values scatter about the glass's.", "atoms_in_the_cell": {"Ga": 18, "Ge": 29, "Se": 57}, "structure": {"method": "A learned potential's quench, last relaxed in r²SCAN+rVV10 by our DFT code.", "cubic_cell_side_angstrom": 13.912, "positions_angstrom": {"Ga": [[0.1, 4.19, 7.14], [13.8, 7.44, 4.61], [3.59, 5.87, 6.01], [3.01, 10.96, 5.32], [4.42, 11.97, 8.62], [5.35, 13.76, 5.37], [0.64, 10.53, 8.37], [13.63, 7.12, 0.97], [8.57, 2.23, 5.68], [2.24, 2.32, 4.66], [13.15, 7.14, 11.01], [7.17, 11.97, 0.67], [0.71, 3.81, 10.9], [5.7, 3.68, 3.8], [2.82, 5.46, 2.4], [10.22, 13.74, 2.75], [0.73, 1.22, 12.57], [8.69, 1.33, 13.58]], "Ge": [[0.39, 12.64, 3.93], [9.37, 9.34, 0.26], [7.27, 6.6, 5.57], [1.02, 0.51, 8.48], [3.46, 1.45, 9.64], [9.13, 5.64, 4.21], [7.38, 2.33, 10.34], [2.38, 12.37, 11.7], [10.81, 2.82, 11.53], [5.69, 5.51, 10.11], [13.46, 5.09, 3.83], [10.9, 8.78, 8.75], [8.21, 10.9, 10.36], [10.78, 11.9, 9.53], [11.71, 9.99, 1.67], [10.46, 7.29, 2.7], [11.54, 6.54, 7.93], [5.86, 7.69, 13.25], [4.8, 9.45, 6.14], [8.11, 10.59, 4.41], [13.47, 13.36, 1.67], [8.57, 13.64, 10.38], [7.41, 4.37, 13.23], [2.69, 7.37, 12.54], [12.9, 11.11, 5.5], [10.47, 5.06, 6.25], [8.76, 13.06, 6.61], [4.06, 10.36, 13.62], [6.07, 7.97, 9.06]], "Se": [[0.17, 13.5, 10.88], [3.39, 13.0, 6.69], [5.12, 13.61, 10.2], [7.61, 9.98, 1.97], [12.31, 7.9, 13.1], [0.3, 8.82, 2.58], [9.24, 3.52, 7.54], [6.21, 10.54, 7.79], [5.05, 4.88, 1.89], [8.71, 11.35, 12.82], [2.65, 2.57, 11.78], [4.88, 12.47, 0.32], [9.44, 8.63, 10.58], [12.59, 11.7, 0.19], [1.4, 6.12, 10.57], [10.35, 0.35, 12.12], [1.61, 5.78, 0.29], [11.38, 7.97, 4.88], [13.28, 12.43, 7.68], [4.41, 1.58, 3.8], [1.07, 9.63, 6.14], [4.69, 5.68, 12.44], [13.01, 9.39, 9.91], [1.52, 0.39, 0.7], [4.37, 8.41, 1.08], [12.33, 3.59, 5.4], [1.24, 3.6, 2.83], [5.24, 3.17, 9.25], [5.73, 4.72, 6.0], [1.73, 10.53, 13.3], [8.14, 3.4, 3.56], [2.64, 10.65, 9.7], [8.0, 7.23, 7.69], [13.88, 6.6, 7.26], [2.64, 7.07, 4.2], [8.02, 0.18, 1.7], [2.54, 11.85, 3.21], [6.87, 0.93, 6.87], [10.67, 11.5, 3.44], [3.9, 7.68, 7.65], [6.13, 12.07, 3.93], [7.96, 4.89, 10.81], [10.24, 0.6, 5.1], [13.11, 3.15, 12.69], [5.4, 9.48, 11.77], [13.51, 2.72, 8.97], [10.16, 10.55, 7.44], [9.75, 3.51, 13.79], [6.52, 1.88, 12.65], [8.08, 7.16, 13.66], [2.45, 3.77, 6.69], [11.89, 1.21, 1.79], [6.1, 8.33, 4.45], [12.05, 5.4, 1.92], [11.56, 5.59, 10.1], [0.56, 0.81, 5.27], [10.1, 0.18, 8.48]]}}, "density": {"method": "The volume that VASP's r²SCAN+rVV10 gave after the learned potential's quench.", "known_error": "It was about 4% under the measured density in 32 chalcogenide glasses and films.", "g_per_cm3": 4.85}, "thermal_conductivity": {"method": "Calculated by the harmonic theory of Allen and Feldman, in r²SCAN+rVV10 without spin, by our plane-wave PAW DFT code. That relaxed the cell's atoms again at its volume, to 0.003 eV/Å, and found its force constants by perturbation theory, at 420 eV and Γ. They were interpolated to 4×4×4 wavevectors, with the long-ranged forces of the Born charges. A mode's diffusivity sums its couplings to the others by the heat flux, and we gave that sum's delta function a Gaussian's standard deviation of 0.42 meV, which is four spacings of the lower half of the modes. The modes have Bose–Einstein statistics, and the structure is frozen at every temperature. Anharmonicity, the long free paths of sound waves, any electrons' heat and a film's interfaces are left out.", "known_error": "It usually reads low, and it failed its check on changes. For about 35 chalcogenide glasses and films at room temperature, it gave a median of about 0.75 of the measured value, and 0.6 to 1.15 for eight in ten. Most bulk selenides read about 0.7, as did Ge₂Sb₂Te₅, the best-measured film, while one laboratory's films and two Te-rich glasses mostly read high. It followed the changes among bulk Ge–Ga–Se glasses, but among like tellurides it did worse than assuming none. Other temperatures are unchecked, and many such glasses soften or crystallise below 600 K.", "at_300_k_w_per_m_k": 0.233, "along_x_y_and_z_at_300_k_w_per_m_k": [0.25, 0.246, 0.203], "by_temperature_w_per_m_k": {"100 K": 0.201, "150 K": 0.219, "200 K": 0.227, "250 K": 0.231, "300 K": 0.233, "400 K": 0.235, "500 K": 0.236, "600 K": 0.237}}, "dielectric_response": {"method": "Perturbation theory in r²SCAN+rVV10 by our DFT code, on one shifted k-point, with the ions' part from the harmonic modes at Γ. One soft mode can dominate that part in a cell.", "known_error": "These weren't checked against measurements, and defect levels in a quenched cell's gap can inflate them. In 99 chalcogenide cells the electronic constant was a median 6% above that of a method in VASP, and the static one 9%. In this cell, the program warned that the k-points may be too few for this response.", "electronic_dielectric_constant": 10.1, "static_dielectric_constant": 20.0, "mean_born_charges_e": {"Ga": 2.68, "Ge": 2.19, "Se": -1.96}}, "run_times": ["r²SCAN+rVV10 relaxation, perturbation theory with a field and Allen–Feldman sums in our DFT code (104 atoms): 3,634 s on 16 vCPUs (AMD EPYC)."]}